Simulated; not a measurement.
{"formula": "CsDyMo2O8", "space_group": "P2/c", "property": "elastic stiffness", "method": {"name": "r²SCAN, from the stresses under strains of about 1% with the atoms relaxed, at 0 K", "program": "our DFT code", "known_error": "In our tests of r²SCAN on semiconductors and insulators without moments, the bulk modulus was typically 6% from the measured one (167 crystals), and the shear modulus 4%, mostly too high (57)."}, "notes": ["The constants are the independent ones, in Voigt's notation, with x along a and y in the plane of a and b.", "The first three moduli are a polycrystal's, as Hill's means of Reuss's and Voigt's bounds, and they give the sound speeds and the Debye temperature. The hydrostatic bulk modulus is a single crystal's, in the limit of zero pressure. The minimum conductivity is Cahill's estimate of what vibrations alone would carry in the same solid fully disordered, at high temperature, and isn't the crystal's.", "An elastically stable crystal can still have unstable vibrations.", "With 4f held in the core, any softening from those electrons' order or their response to a strain is left out. In our tests on 19 such crystals of trivalent lanthanides, eight of them elements, the bulk modulus was typically 4% from the measured one.", "The remaining notes are on the crystal's structure and ground state.", "Dy is calculated as trivalent, with its 4f electrons held in the core, so their moment and levels are left out. Its PAW file is pslibrary's, regenerated with an added f projector that was set by agreement with VASP.", "The gap in r²SCAN is usually too narrow, but the 4f levels that are left out, above all Pr's and Tb's, can really lie inside a wide gap, and make the real one narrower still."], "values": {"bulk_modulus_GPa": 39.5, "shear_modulus_GPa": 15.7, "young_modulus_GPa": 41.6, "poisson_ratio": 0.32, "elastically_stable": true, "elastic_constants_GPa": {"C11": 50.3, "C12": 30.4, "C13": 18.8, "C22": 112, "C23": 29.0, "C33": 65.2, "C44": 17.8, "C55": 9.1, "C66": 12.5, "C15": 5.4, "C25": 2.1, "C35": -3.1, "C46": 4.1}, "density_g_per_cm3": 5.28, "hydrostatic_bulk_modulus_GPa": 36.4, "bulk_modulus_bounds_GPa": [36.4, 42.6], "shear_modulus_bounds_GPa": [13.6, 17.8], "universal_anisotropy_index": 1.7, "bulk_over_shear_modulus": 2.52, "young_moduli_along_x_y_z_GPa": [36.5, 88.2, 52.0], "linear_compressibilities_along_x_y_z_per_TPa": [15.6, 2.36, 9.47], "longitudinal_sound_speed_km_per_s": 3.39, "transverse_sound_speed_km_per_s": 1.73, "mean_sound_speed_km_per_s": 1.93, "debye_temperature_K": 228, "minimum_lattice_thermal_conductivity_W_per_m_K": 0.6}, "structure": {"cell": {"a": 9.664, "b": 5.029, "c": 7.977, "beta": 93.07}, "sites": [["Cs", "2e", 0, 0.062, 0.25], ["Dy", "2f", 0.5, 0.9987, 0.25], ["Mo", "4g", 0.3066, 0.479, 0.4871], ["O", "4g", 0.1423, 0.3879, 0.9741], ["O", "4g", 0.3162, 0.2596, 0.3132], ["O", "4g", 0.3161, 0.2635, 0.6639], ["O", "4g", 0.4343, 0.2494, 0.9958]], "relaxed_in": "r²SCAN", "starting_structure": "a calculated one from the Materials Project"}, "ground_state": {"method": "r²SCAN", "program": "our DFT code", "energy_above_hull_meV_per_atom": 0, "magnetic_order_without_4f_moments": "none"}, "run_times": {"this_property": ["Our DFT code, r²SCAN relaxation in a fixed cell for the elastic constants, 9 runs (24 atoms, 54 k-points): from 10 s (3 steps) to 40 s (6 steps) on 16 vCPUs, summing to 3.0 min."]}}